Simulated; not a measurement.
{"series": "H that leaves one passivated site, to end in a nearby bond (at H105, a dangling bond on As, backed by one As, one Ga and one In) in a stack of Al₂O₃ on As-terminated In₀.₅Ga₀.₅As(001), by the charge", "what_changes": "the charge", "about": "These values are gathered from the members' own records, and the series may have further members that aren't given here. A pair of members is compared in the methods that have both. The methods disagree on it if two put it in opposite orders, each by more than any stated margin, and it's otherwise too close to tell if one is within that margin. Signs are counted likewise. A percentage is null where the mean size is within the margin. Agreement between methods doesn't show that they're right.", "quantities": [{"quantity": "the reverse barrier, in eV", "methods_and_checks": [{"for": ["−1"], "about": "Plane-wave PAW DFT, with waves that fade out about a cutoff of 510 eV and end at 561, the one k-point (¼, ¼, ¼) and 0.01 eV of Gaussian smearing. A learned potential proposed each route, and r²SCAN and HSE06 each relaxed its ends and its elastic band, unless a member's note says otherwise. The other hybrids are single points on HSE06's path, and the other functionals on r²SCAN's. Each member has its own lowest route, so the partner atoms can differ, as well as what the series changes. A route has a start and an end. Each is this route's own local minimum, with the reactants or the products side by side, and their lowest form can lie well under it. Against 10 measured activation energies of H₂'s reaction with dangling bonds and of the H's loss, with zero-point terms, HSE06 was 0.35 eV off on average (16% of their size). That missed our marks, but beat predicting no change between like cases. The others' mean misses were: HISS 0.36 eV (17%), r²SCAN 0.39 eV (18%). At the Si and Ge of a channel, its barriers counted from H₂ in the gas were on average 0.33 eV too low (21%), and its energies to free an H atom 0.48 eV too high (18%). Some of the measured barriers count from H₂ dissolved in the oxide, which could move that first error by 0.1 eV (6%) either way. Those are all in Si, SiGe, SiC or SiO₂, and no other material's, passivant's or step's energy was checked. For Al₂O₃ on As-terminated In₀.₅Ga₀.₅As(001), the HSE06 barrier for holes from In₀.₅Ga₀.₅As into amorphous Al₂O₃, as a mean over its interfaces, is 1.17 eV (44%) over one laboratory's measurement. For Al₂O₃ on As-terminated In₀.₅Ga₀.₅As(001), the HSE06 barrier for electrons from the valence edge of In₀.₅Ga₀.₅As into amorphous Al₂O₃, as a mean over its interfaces, is 1.76 eV (52%) under the median of 2 laboratories' measurements. On Al₂O₃ on As-terminated In₀.₅Ga₀.₅As(001): Its faces' As was allowed to bond to the film's metal but not to O, which sets a large dipole. Seven As atoms there are threefold. In HSE06 the film's bands, and probably its defects' levels with them, lie 1.7 eV lower against the channel than on a cation-terminated (001) face, and the barrier for electrons is 1.1 eV in place of 2.8. Measured barriers are nearer the latter."}, {"for": ["no added charge"], "about": "Plane-wave PAW DFT, with waves that fade out about a cutoff of 510 eV and end at 561, the one k-point (¼, ¼, ¼) and 0.01 eV of Gaussian smearing. A learned potential proposed each route, and r²SCAN and HSE06 each relaxed its ends and its elastic band, unless a member's note says otherwise. The other hybrids are single points on HSE06's path, and the other functionals on r²SCAN's. Each member has its own lowest route, so the partner atoms can differ, as well as what the series changes. A route has a start and an end. Each is this route's own local minimum, with the reactants or the products side by side, and their lowest form can lie well under it. Against 10 measured activation energies of H₂'s reaction with dangling bonds and of the H's loss, with zero-point terms, HSE06 was 0.35 eV off on average (16% of their size). That missed our marks, but beat predicting no change between like cases. The others' mean misses were: HISS 0.36 eV (17%), r²SCAN 0.39 eV (18%). At the Si and Ge of a channel, its barriers counted from H₂ in the gas were on average 0.33 eV too low (21%), and its energies to free an H atom 0.48 eV too high (18%). Some of the measured barriers count from H₂ dissolved in the oxide, which could move that first error by 0.1 eV (6%) either way. Those are all in Si, SiGe, SiC or SiO₂, and no other material's, passivant's or step's energy was checked. On Al₂O₃ on As-terminated In₀.₅Ga₀.₅As(001): Its faces' As was allowed to bond to the film's metal but not to O, which sets a large dipole. Seven As atoms there are threefold. In HSE06 the film's bands, and probably its defects' levels with them, lie 1.7 eV lower against the channel than on a cation-terminated (001) face, and the barrier for electrons is 1.1 eV in place of 2.8. Measured barriers are nearer the latter."}], "members": [{"member": "−1", "note": "It breaks In13–Al115, As99–As104 and As99–H248. It forms As5–Al115 and As104–H248. In HSE06 and r²SCAN H248 ends on As104 alone, and not midway in a bond. In HSE06 and r²SCAN the program warned that an end may lie above its minimum, which would make the barrier from it too low. In HSE06 and r²SCAN an atom over 5 Å away moves by over 0.4 Å between the ends, so the energies may include a change in the stack itself. In HSE06 the path passes a well of at least 0.33 eV, so it is more than one step, and only one of its tops was climbed. In HSE06 the path dips at least 0.19 eV under its end on that side of the top, so the barrier from that dip is higher. In r²SCAN the path passes a well of at least 0.31 eV, so it is more than one step, and only one of its tops was climbed. In r²SCAN the path dips at least 0.20 eV under its end on that side of the top, so the barrier from that dip is higher.", "HSE06": 0.57, "HISS": 0.62, "r²SCAN": 0.54}, {"member": "no added charge", "note": "It breaks As99–H248. It forms As104–H248. In HSE06 and r²SCAN H248 ends on As104 alone, and not midway in a bond. In HSE06 and r²SCAN the top still has the start's bonds unstretched. They change between other images, where a top of their own wasn't climbed, and could be higher.", "HSE06": 0.78, "HISS": 0.81, "r²SCAN": 0.67, "RPBE": 0.62}], "agreement": {"margin": 0.05, "all methods": {"on_each_member's_sign": {"agree": 2, "disagree": 0}, "on_each_pair's_order": {"agree": 1, "disagree": 0}}, "HISS against HSE06": {"on_each_member's_sign": {"agree": 2, "disagree": 0}, "on_each_pair's_order": {"agree": 1, "disagree": 0}, "mean_difference": 0.04, "mean_absolute_difference_as_percent_of_the_mean_size": 5.9, "mean_absolute_difference_in_changes_between_members_as_percent_of_their_mean_size": 9.5}, "r²SCAN against HSE06": {"on_each_member's_sign": {"agree": 2, "disagree": 0}, "on_each_pair's_order": {"agree": 1, "disagree": 0}, "mean_difference": -0.07, "mean_absolute_difference_as_percent_of_the_mean_size": 10.4, "mean_absolute_difference_in_changes_between_members_as_percent_of_their_mean_size": 38.1}}}, {"quantity": "the top's height over the separated reactants, with the site neutral, any molecule in the gas and any carrier at the band edge of In₀.₅Ga₀.₅As, in eV", "methods_and_checks": [{"for": ["−1"], "about": "Plane-wave PAW DFT, with waves that fade out about a cutoff of 510 eV and end at 561, the one k-point (¼, ¼, ¼) and 0.01 eV of Gaussian smearing. A learned potential proposed each route, and r²SCAN and HSE06 each relaxed its ends and its elastic band, unless a member's note says otherwise. The other hybrids are single points on HSE06's path, and the other functionals on r²SCAN's. Each member has its own lowest route, so the partner atoms can differ, as well as what the series changes. A route has a start and an end. Each is this route's own local minimum, with the reactants or the products side by side, and their lowest form can lie well under it. Against 10 measured activation energies of H₂'s reaction with dangling bonds and of the H's loss, with zero-point terms, HSE06 was 0.35 eV off on average (16% of their size). That missed our marks, but beat predicting no change between like cases. The others' mean misses were: HISS 0.36 eV (17%), r²SCAN 0.39 eV (18%). At the Si and Ge of a channel, its barriers counted from H₂ in the gas were on average 0.33 eV too low (21%), and its energies to free an H atom 0.48 eV too high (18%). Some of the measured barriers count from H₂ dissolved in the oxide, which could move that first error by 0.1 eV (6%) either way. Those are all in Si, SiGe, SiC or SiO₂, and no other material's, passivant's or step's energy was checked. For Al₂O₃ on As-terminated In₀.₅Ga₀.₅As(001), the HSE06 barrier for holes from In₀.₅Ga₀.₅As into amorphous Al₂O₃, as a mean over its interfaces, is 1.17 eV (44%) over one laboratory's measurement. For Al₂O₃ on As-terminated In₀.₅Ga₀.₅As(001), the HSE06 barrier for electrons from the valence edge of In₀.₅Ga₀.₅As into amorphous Al₂O₃, as a mean over its interfaces, is 1.76 eV (52%) under the median of 2 laboratories' measurements. On Al₂O₃ on As-terminated In₀.₅Ga₀.₅As(001): Its faces' As was allowed to bond to the film's metal but not to O, which sets a large dipole. Seven As atoms there are threefold. In HSE06 the film's bands, and probably its defects' levels with them, lie 1.7 eV lower against the channel than on a cation-terminated (001) face, and the barrier for electrons is 1.1 eV in place of 2.8. Measured barriers are nearer the latter."}, {"for": ["no added charge"], "about": "Plane-wave PAW DFT, with waves that fade out about a cutoff of 510 eV and end at 561, the one k-point (¼, ¼, ¼) and 0.01 eV of Gaussian smearing. A learned potential proposed each route, and r²SCAN and HSE06 each relaxed its ends and its elastic band, unless a member's note says otherwise. The other hybrids are single points on HSE06's path, and the other functionals on r²SCAN's. Each member has its own lowest route, so the partner atoms can differ, as well as what the series changes. A route has a start and an end. Each is this route's own local minimum, with the reactants or the products side by side, and their lowest form can lie well under it. Against 10 measured activation energies of H₂'s reaction with dangling bonds and of the H's loss, with zero-point terms, HSE06 was 0.35 eV off on average (16% of their size). That missed our marks, but beat predicting no change between like cases. The others' mean misses were: HISS 0.36 eV (17%), r²SCAN 0.39 eV (18%). At the Si and Ge of a channel, its barriers counted from H₂ in the gas were on average 0.33 eV too low (21%), and its energies to free an H atom 0.48 eV too high (18%). Some of the measured barriers count from H₂ dissolved in the oxide, which could move that first error by 0.1 eV (6%) either way. Those are all in Si, SiGe, SiC or SiO₂, and no other material's, passivant's or step's energy was checked. On Al₂O₃ on As-terminated In₀.₅Ga₀.₅As(001): Its faces' As was allowed to bond to the film's metal but not to O, which sets a large dipole. Seven As atoms there are threefold. In HSE06 the film's bands, and probably its defects' levels with them, lie 1.7 eV lower against the channel than on a cation-terminated (001) face, and the barrier for electrons is 1.1 eV in place of 2.8. Measured barriers are nearer the latter."}], "members": [{"member": "−1", "note": "It breaks In13–Al115, As99–As104 and As99–H248. It forms As5–Al115 and As104–H248. In HSE06 and r²SCAN H248 ends on As104 alone, and not midway in a bond. In HSE06 and r²SCAN the program warned that an end may lie above its minimum, which would make the barrier from it too low. In HSE06 and r²SCAN an atom over 5 Å away moves by over 0.4 Å between the ends, so the energies may include a change in the stack itself. In HSE06 the path passes a well of at least 0.33 eV, so it is more than one step, and only one of its tops was climbed. In HSE06 the path dips at least 0.19 eV under its end on that side of the top, so the barrier from that dip is higher. In r²SCAN the path passes a well of at least 0.31 eV, so it is more than one step, and only one of its tops was climbed. In r²SCAN the path dips at least 0.20 eV under its end on that side of the top, so the barrier from that dip is higher.", "HSE06": 1.37, "HISS": 1.23, "r²SCAN": 1.35}, {"member": "no added charge", "note": "It breaks As99–H248. It forms As104–H248. In HSE06 and r²SCAN H248 ends on As104 alone, and not midway in a bond. In HSE06 and r²SCAN the top still has the start's bonds unstretched. They change between other images, where a top of their own wasn't climbed, and could be higher.", "HSE06": 1.23, "HISS": 1.34, "r²SCAN": 1.09, "RPBE": 0.96}], "agreement": {"margin": 0.05, "all methods": {"on_each_member's_sign": {"agree": 2, "disagree": 0}, "on_each_pair's_order": {"agree": 0, "disagree": 1}}, "HISS against HSE06": {"on_each_member's_sign": {"agree": 2, "disagree": 0}, "on_each_pair's_order": {"agree": 0, "disagree": 1}, "mean_difference": -0.015, "mean_absolute_difference_as_percent_of_the_mean_size": 9.6, "mean_absolute_difference_in_changes_between_members_as_percent_of_their_mean_size": 178.6}, "r²SCAN against HSE06": {"on_each_member's_sign": {"agree": 2, "disagree": 0}, "on_each_pair's_order": {"agree": 1, "disagree": 0}, "mean_difference": -0.08, "mean_absolute_difference_as_percent_of_the_mean_size": 6.2, "mean_absolute_difference_in_changes_between_members_as_percent_of_their_mean_size": 85.7}}}]}